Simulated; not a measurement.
{"formula": "Ti2FeGe2", "space_group": "P4/mbm", "property": "magnetic moments under pressure", "method": {"name": "r²SCAN, from cells of slightly less and more volume with the shape and atoms relaxed, at 0 K", "program": "dft", "known_error": "In our tests of r²SCAN on three strongly magnetic metals, the net moment's fall with pressure was within 12% of the measured one in two of them, but three times too small in YFe₂, and in 29 crystals whose d ln m/d ln V was 1 or more, another meta-GGA found no magnetic order in half, and typically differed by a factor of two in the rest."}, "notes": ["The remaining notes are on the crystal's structure and ground state.", "r²SCAN puts the magnetic metals Cr, Fe and Co too low in energy beside many of their compounds, so one that has been made can seem unstable, most of all where that element is among its competing phases.", "r²SCAN can give a metal moments that are too large, or that the real one lacks, and can choose the wrong order."], "values": {"log_moment_slope_with_log_volume": 1.13, "hydrostatic_bulk_modulus_GPa": 140}, "structure": {"cell": {"a": 6.394, "c": 3.677}, "sites": [["Ti", "4g", 0.1711, 0.6711, 0], ["Fe", "2b", 0, 0, 0.5], ["Ge", "4h", 0.3647, 0.8647, 0.5]], "relaxed_in": "r²SCAN", "starting_structure": "a calculated one from the Alexandria database"}, "ground_state": {"method": "r²SCAN", "program": "dft", "energy_above_hull_meV_per_atom": 72, "magnetic_order": "antiferromagnetic"}, "notes_on_the_results": {"notes": ["With 2% less and more volume (steps of 0.02 in ln V), and the shape and atoms relaxed, in the same magnetic order, the pressure changes by +2.92 and −2.68 GPa, which is a bulk modulus of 140 GPa. Each 1% of volume changes a by 0.35% and c by 0.29%.", "The integral of the spin density's size, which is 0.66 μB per atom, changes by −2.32% when squeezed and by +2.21% when stretched, so d ln m/d ln V is 1.13."]}, "run_times": {"this_property": ["r²SCAN relaxation in a fixed cell, 5 runs (10 atoms, 576 k-points, spin-polarised): from 25 s (1 step) to 38 s (2 steps) on 16 vCPUs (Intel Xeon), summing to 2.4 min."]}}